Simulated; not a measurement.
{"formula": "Al17O21N3", "space_group": "P1", "property": "point defect", "of": {"defect": "O on N's site", "site": ["N", "1a", 0.8615, 0.0944, 0.8359]}, "method": {"name": "DD-RSH-CAM supercell at one k-point, with the atoms held where r²SCAN left them after a search in PBEsol, and corrected for its size", "program": "VASP 6.6.1, with our DFT code for the band gap and the permittivities, and pydefect 0.10.1 for the correction"}, "notes": ["Only the nearest neighbours are listed, so longer bonds may be left out.", "In our tests on nine oxides of Zn, Cd or main-group metals, DD-RSH-CAM's gap was always wider than the measured one, by 0.7 eV on average. So this gap may be too wide, and levels may lie nearer one edge or both than is given.", "The remaining notes are on the crystal's structure and ground state.", "The gap in r²SCAN is typically 20 to 30% too narrow, by our tests."], "caution": "Some of these results are doubtful; see the notes after them.", "values": {"host_band_gap_eV": 7.53, "stable_charges": null, "transition_levels": [{"charges": "+1/-1", "above_valence_band_eV": null, "below_conduction_band_eV": null}]}, "structure": {"cell": {"a": 5.656, "b": 7.923, "c": 9.643, "alpha": 66.24, "beta": 73, "gamma": 89.6}, "sites": [["Al", "1a", 0, 0, 0], ["Al", "1a", 0.0035, 0.9971, 0.5058], ["Al", "1a", 0.0824, 0.7012, 0.8335], ["Al", "1a", 0.1705, 0.1707, 0.6706], ["Al", "1a", 0.1809, 0.6571, 0.1637], ["Al", "1a", 0.2632, 0.6252, 0.5082], ["Al", "1a", 0.3358, 0.3366, 0.8489], ["Al", "1a", 0.3517, 0.3309, 0.3306], ["Al", "1a", 0.419, 0.0327, 0.1677], ["Al", "1a", 0.5026, 0.9963, 0.5072], ["Al", "1a", 0.5951, 0.9652, 0.8413], ["Al", "1a", 0.6521, 0.6619, 0.6833], ["Al", "1a", 0.6692, 0.6589, 0.1627], ["Al", "1a", 0.744, 0.3687, 0.505], ["Al", "1a", 0.8243, 0.3295, 0.8465], ["Al", "1a", 0.8287, 0.8228, 0.3447], ["Al", "1a", 0.9233, 0.294, 0.1779], ["O", "1a", 0.0096, 0.2475, 0.0021], ["O", "1a", 0.0145, 0.2391, 0.5029], ["O", "1a", 0.1456, 0.904, 0.1723], ["O", "1a", 0.1682, 0.4164, 0.1891], ["O", "1a", 0.1678, 0.4046, 0.6833], ["O", "1a", 0.1694, 0.9242, 0.6612], ["O", "1a", 0.3206, 0.089, 0.843], ["O", "1a", 0.3272, 0.0814, 0.3427], ["O", "1a", 0.338, 0.5754, 0.8327], ["O", "1a", 0.3429, 0.5828, 0.3256], ["O", "1a", 0.4944, 0.7577, 0.0202], ["O", "1a", 0.504, 0.2407, 0.9958], ["O", "1a", 0.6619, 0.4175, 0.6837], ["O", "1a", 0.6679, 0.4205, 0.1813], ["O", "1a", 0.6804, 0.9111, 0.6662], ["O", "1a", 0.6897, 0.9046, 0.1726], ["O", "1a", 0.8415, 0.0676, 0.3468], ["O", "1a", 0.8399, 0.5764, 0.8219], ["O", "1a", 0.8477, 0.5951, 0.326], ["O", "1a", 0.9982, 0.7589, 0.5003], ["O", "1a", 1.0001, 0.7455, 0.0138], ["N", "1a", 0.4823, 0.2355, 0.5063], ["N", "1a", 0.5239, 0.7585, 0.506], ["N", "1a", 0.8615, 0.0944, 0.8359]], "relaxed_in": "r²SCAN", "starting_structure": "a calculated one from the Materials Project"}, "ground_state": {"method": "r²SCAN", "program": "our DFT code", "energy_above_hull_meV_per_atom": 52, "magnetic_order": "none"}, "notes_on_the_results": {"notes": ["Charges from +1 to −1 were calculated, in a supercell of 82 atoms whose images lie 9.6 Å apart. There, at one mean-value k-point, away from Γ, VASP relaxed 13 defect structures with PBEsol, and then, with r²SCAN, the best at each charge that the defect held. A relaxation stops, often at its first step in the second functional, once it is predicted to gain under 4 meV more in the first or 8 meV in the second, and that gain is counted. One that runs out of steps may have up to 50 meV left. The size correction (after Kumagai and Oba) uses a static permittivity of 8.9 to 9.5 by axis. Of three sites it is on the one that is lowest at a charge of +1, by 0.13 and 0.19 eV in PBEsol. Its other charges were started only there, and on another site its levels may differ.", "VASP then ran DD-RSH-CAM on three of the defect's structures and on the perfect cell, with the atoms held. Those are the states that were stable in r²SCAN or might become so, and the hybrid hasn't tested any other charge. The valence-band top is the perfect cell's highest level, moved by r²SCAN's step from its k-point to the true top, and the gap of 7.5 eV is DD-RSH-CAM's by our DFT code. DD-RSH-CAM's share of exact exchange falls from 100% at short range to 32% at long range, which is the inverse of the crystal's electronic permittivity, and is half way between at 0.3 Å.", "As the Fermi level rises through the gap, the defect's charge seems to go from +1 to −1. (+1/−1) isn't settled: at a charge of 0, the search for a trapped electron found only one that has at most a quarter of its orbital on any one atom, and whose depth this method can't give. Such a carrier can still be a small polaron that one atom shares with its neighbours. By r²SCAN or r²SCAN+rVV10, with the self-interaction taken out, most that we examined had over two thirds of their orbital on seven atoms. Whatever that state's energy, the charges +1 and −1 cross 6.88 eV above the valence-band top and 0.66 eV below the conduction-band bottom, so the donor level is at least that deep. The charge of −1 may not be stable at all, since the state at a charge of 0 may lie lower.", "Counting from the valence-band top, the study from r²SCAN's energies, in HSE06's gap of 5.9 eV, has (+1/0) not settled.", "At a charge of +1, it has 4 Al at 1.83 to 2.01 Å, where N had 4 Al at 1.80 to 1.91 Å. At a charge of −1, it has 3 Al at 1.82 to 1.96 Å, where N had 4 Al at 1.80 to 1.91 Å (of which 1 Al is now 2.63 Å away), and one Al atom has moved 0.7 Å away from the defect's site.", "In DD-RSH-CAM some of the charge is in a band at a charge of 0, so that state is left out.", "These further numbers aren't settled. A state at a charge of 0 isn't counted, since some of the charge is in a band. If it is counted, then by DD-RSH-CAM's own states, at +1, 0 and −1, (+1/0) lies 0.04 eV inside the conduction band. The energy of an electron in a wide orbital depends on the cell. At its one k-point, the perfect crystal's lowest empty level lies 0.99 eV above the conduction-band bottom, and the electron gains up to 0.61 eV by exchange with itself."], "on_the_method": {"known_error": "This sort of defect wasn't checked systematically, but donors' levels deeper than 0.1 eV were 0.4 eV from measured ones on average, and anion vacancies' 0.2 eV."}}, "run_times": {"this_property": ["Our DFT code, r²SCAN DFPT permittivity and Born charges with their ground state (41 atoms, 36 k-points, further k-points of its own for the field's response): 34 s on 16 vCPUs (AMD EPYC).", "Our DFT code, RPA@r²SCAN dielectric matrix at one q-point with its ground state (41 atoms, 2 k-points, 1,565 empty bands, 150 eV screening cutoff): 59 s on 16 vCPUs (AMD EPYC).", "Our DFT code, DD-RSH-CAM single point (41 atoms, 16 k-points): 2.7 min on 16 vCPUs (Intel Xeon).", "Our DFT code, DD-RSH-CAM's screened stand-in single point with band energies (41 atoms, 16 k-points, bands at 2 k-points): 3.5 min on 16 vCPUs (AMD EPYC).", "Our DFT code, r²SCAN single point (41 atoms, 36 k-points): 31 s on 4 vCPUs (Intel Xeon 6975P-C).", "Our DFT code, HSE06 single point with band energies (41 atoms, 16 k-points, bands at 2 k-points): 3.2 min on 16 vCPUs (AMD EPYC).", "Our DFT code, r²SCAN single point with band energies (41 atoms, 54 k-points, bands at 4 k-points): 38 s on 4 vCPUs (AMD EPYC 9R45).", "Our DFT code, r²SCAN DFPT Γ-point phonons, permittivity and Born charges with their ground state (41 atoms, 36 k-points, further k-points of its own for the field's response): 2.4 min on 16 vCPUs (AMD EPYC).", "pydefect, finite-size charge corrections, 18 runs: 2 to 3 s each on 4 vCPUs, summing to 43 s.", "Its runs, timed or not, include those on the perfect crystal, and the semilocal search for the defect's structures."]}}